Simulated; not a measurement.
{"formula": "RbLiSeO3·2H2O", "space_group": "P1", "property": "spin–orbit splittings at the band edges", "method": {"name": "r²SCAN with spin–orbit coupling", "program": "dft", "known_error": "In our tests on 11 semiconductors with no atom heavier than tellurium, r²SCAN's split-off energies were typically 5% under the measured ones (in Carrier and Wei, arXiv:cond-mat/0403409), while its gaps are usually too narrow, and its spin splittings have had only one test against measurement (Sakano et al., arXiv:1205.3005)."}, "notes": ["The bands, and so the gap, were made self-consistent with spin–orbit coupling, with no atom moved.", "Coordinates of k are in the reciprocal axes of the conventional cell.", "The remaining notes are on the crystal's structure and ground state.", "The gap in r²SCAN is typically 20 to 30% too narrow, by our tests."], "values": {"r²SCAN_gap_without_the_coupling_eV": 5.02, "r²SCAN_gap_with_the_coupling_eV": 5.01, "valence_top_at": "zone-boundary point k = (0.5, 0, 0.5)", "conduction_bottom_at": "zone-boundary point k = (0, 0.5, 0.5)", "valence_spin_splitting_meV": 0, "valence_spin_splitting_coefficient_α_eV_Å": "under 0.05", "conduction_spin_splitting_meV": 0, "conduction_spin_splitting_coefficient_α_eV_Å": 0.08}, "structure": {"cell": {"a": 4.639, "b": 5.776, "c": 6.402, "alpha": 65.51, "beta": 75.95, "gamma": 89.43}, "sites": [["Rb", "1a", 0, 0, 0], ["Li", "1a", 0.3236, 0.2882, 0.3854], ["H", "1a", 0.4139, 0.47, 0.9667], ["H", "1a", 0.7271, 0.3377, 0.5702], ["H", "1a", 0.7553, 0.478, 0.9721], ["H", "1a", 0.7323, 0.0775, 0.5674], ["Se", "1a", 0.248, 0.7179, 0.543], ["O", "1a", 0.0729, 0.5304, 0.4564], ["O", "1a", 0.0673, 0.9853, 0.4649], ["O", "1a", 0.1235, 0.5785, 0.8448], ["O", "1a", 0.5539, 0.3894, 0.0641], ["O", "1a", 0.5882, 0.189, 0.6088]], "relaxed_in": "r²SCAN", "starting_structure": "a calculated one from the Alexandria database"}, "ground_state": {"method": "r²SCAN", "program": "dft", "energy_above_hull_meV_per_atom": 0, "magnetic_order": "none"}, "notes_on_the_results": {"notes": ["Without the coupling, neither edge is a threefold level that lies clear of the other bands, so no split-off energy is given.", "Spins at the valence edge: the band's two branches lie within 1 meV of each other. Near the zone-boundary point k = (0.5, 0, 0.5) they have no splitting that is linear in k, or one with a coefficient under 0.05 eV Å. The fit gives about 0.015, which is too small to be resolved here.", "Spins at the conduction edge: the band's two branches lie within 1 meV of each other. Near the zone-boundary point k = (0, 0.5, 0.5) they part by 2αk, with a linear coefficient α of 0.08 eV Å roughly along [0 3 1], 0.05 roughly along [1 −2 2], and next to nothing at right angles to both. The spins mix Rashba's pattern with Dresselhaus's. Their component along any one axis makes up at most 67% of their squared length, with each direction of k weighted by its splitting squared. Rashba's pattern makes up 44% of the spins' squared length, with the same weights."]}, "run_times": {"this_property": ["r²SCAN+SOC single point with band energies (12 atoms, 72 k-points, with a search for the band edges over many further k-points): 21 s on 16 vCPUs (AMD EPYC)."]}}